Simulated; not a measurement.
{"molecule": "Sn(NH2)3", "what": "The cross section and rate for the ionisation of triamidotin by electrons, with its polarisability, in the gas", "formula": "H6N3Sn", "ligands": {"NH2": "amido"}, "about": "Each species is calculated as one molecule in vacuum, in its lowest form found. Molecules are chosen to fill series, and some have never been made.", "series": ["The ions of M(NH2)3, in the gas", "The ions of Sn(NH2)2X, in the gas", "The ions of SnX3, in the gas", "The ions of SnH₃₋ₙ(NH2)ₙ, in the gas", "The ions of SnMe₃₋ₙ(NH2)ₙ, in the gas", "The ions of SnF₃₋ₙ(NH2)ₙ, in the gas", "The ions of SnCl₃₋ₙ(NH2)ₙ, in the gas", "The ions of Sn(NH2)ₙ, in the gas"], "method": {"structure": "The lowest form found of the neutral, a doublet, from starts that the learned potential OrbMol-v2 proposed. It was relaxed in ωB97X-D3(BJ), in PySCF.", "cross_section": "The binary-encounter-Bethe (BEB) model of Kim and Rudd (Phys. Rev. A 50, 3954), a formula with no fitted constant, on the binding and kinetic energies of Hartree–Fock orbitals from PySCF 2.15.1. Those are in def2-TZVP. The level with the largest share (95%) of the orbital that ωB97X-D3(BJ)'s ion lacks is moved to ωB97M-V's vertical ionisation energy, as is any that lies above that, and the others keep Hartree–Fock's energies, which are often too deep. The rates depend strongly on those levels, so they're rougher than the peak. It's the total over all the ions that a collision gives, but leaves out excitation followed by autoionisation. Orbitals of like energies are listed together. Atoms beyond Ne have that basis uncontracted, and SBKJC core potentials, after Huo and Kim (Chem. Phys. Lett. 319, 576). Ionisation from those cores is left out.", "on_G₀W₀'s_levels": "The same sum, on ωB97X-D3(BJ)'s orbitals in that basis, with their binding energies from PySCF's G₀W₀ (density-fitted, by analytic continuation), and with no level moved. Each estimates a band of the photoelectron spectrum, without spin–orbit coupling, though beyond about 20 eV a real band often breaks up into satellites. Levels that DFT puts deeper than 40 eV only keep DFT's energies, and are marked so. A level's make-up is Löwdin's, in the free atoms' orbitals. Each spin has levels of its own, which only roughly stand for the ion's multiplets.", "dipole_and_polarisability": "ωB97M-V without its VV10 term, in PySCF, with all electrons in x2c-TZVPPall and diffuse functions. The polarisability is the electronic part alone, from the dipole in small static fields."}, "checks_against_measurements": ["On 13 measured peak cross sections of main-group molecules (etchants, CO2 and halides of Si, Ga, Ge and Sn), BEB on Hartree–Fock's levels is off by a mean of 1.54 Å² (20.6%), and it misses the limits that were set beforehand (20% in values, 50% in their differences, and 85% of those with the right sign). Its mean signed error is -9.8%, and its largest is 3.71 Å². Its differences between related molecules are 38% off, and 10 of the 11 that are clearly not zero have the right sign. On those 13, BEB on G₀W₀'s levels is off by 22.7%, and misses the limits too. On 7 more (alcohols, oxides of nitrogen and C2H2), which are too few to judge, the two are off by 12.5% and 20.6%, or 16.1% and 19.5% with a rough value for SiMe4.", "The rates, and the cross sections away from the peak, aren't checked.", "On 240 measured photoelectron bands up to 20 eV, of 50 small closed-shell molecules with no metal (matched in order), G₀W₀ is off by a mean of 0.24 eV (1.6%) and at most 1.0 eV, which passes the limit of 3% that was set beforehand. On 58 measured first bands of closed shells, many with heavy atoms, G₀W₀ is off by a mean of 0.15 eV (1.3%) and at most 0.5 eV, which passes the limit of 3% that was set beforehand. Radicals' aren't checked.", "On 16 measured polarisabilities (of hydrides, halides, three metallocenes and OsO4), ωB97M-V is off by a mean of 0.31 Å³ (3.6%), which passes the limit of 6% that was set beforehand, as do its trends. It had no case like this one, so this counts as unchecked."], "vertical_ionisation_energy_eV": {"ωB97M-V": 7.56, "PBE0-D3(BJ)": 7.43, "r²SCAN-D4": 7.33, "B2GP-PLYP-D3(BJ)": 7.38, "CCSD(T)": 7.37}, "Hartree–Fock_orbitals_[binding_eV,kinetic_eV,electrons]": [[8.5, 27.3, 1, "moved to the ionisation energy"], [10.1, 36.9, 2], [11.0, 35.5, 1], [11.3, 40.9, 2], [12.1, 33.2, 1], [13.4, 37.9, 2], [13.8, 38.2, 2], [16.6, 31.7, 1], [17.0, 34.4, 5], [17.3, 29.0, 1], [17.8, 25.3, 1], [29.7, 48.5, 5], [30.5, 47.0, 1], [422.6, 602.0, 6]], "BEB_cross_section_Å²": {"8 eV": 0.0608, "10 eV": 0.352, "12 eV": 0.95, "15 eV": 2.28, "20 eV": 4.73, "30 eV": 8.21, "50 eV": 11.0, "70 eV": 11.6, "100 eV": 11.2, "200 eV": 8.84, "500 eV": 5.15, "1000 eV": 3.11}, "its_peak": {"eV": 72, "Å²": 11.6}, "BEB_rate_coefficient_for_Maxwellian_electrons_m³_per_s": {"kT = 2 eV": {"value": 5.4e-16, "with_the_methods'_highest_and_lowest_ionisation_energies": [5.4e-16, 6e-16]}, "kT = 3 eV": {"value": 3.4e-15, "with_the_methods'_highest_and_lowest_ionisation_energies": [3.4e-15, 3.6e-15]}, "kT = 5 eV": {"value": 1.8e-14, "with_the_methods'_highest_and_lowest_ionisation_energies": [1.8e-14, 1.9e-14]}, "kT = 10 eV": {"value": 8.6e-14, "with_the_methods'_highest_and_lowest_ionisation_energies": [8.6e-14, 8.8e-14]}}, "on_G₀W₀'s_levels": {"G₀W₀_levels_[binding_eV,kinetic_eV,electrons,make-up]": [[7.7, 30.7, 1, "50% N 2p, 24% Sn 5p"], [9.3, 39.2, 2, "91% N 2p"], [10.0, 41.5, 2, "93% N 2p"], [10.2, 35.0, 1, "72% N 2p"], [10.9, 32.7, 1, "62% N 2p, 22% Sn 5p"], [12.6, 38.9, 4, "74% N 2p"], [15.9, 34.8, 4, "64% N 2p, 31% H 1s"], [16.0, 35.3, 2, "65% N 2p, 32% H 1s"], [16.1, 25.6, 2, "60% N 2p, 30% Sn 5s"], [25.7, 49.4, 5, "62% N 2s, 29% H 1s"], [26.3, 47.0, 1, "60% N 2s, 27% H 1s"], [391.3, 601.5, 6, "100% N 1s", "DFT's"]], "BEB_cross_section_Å²": {"8 eV": 0.0382, "10 eV": 0.391, "12 eV": 1.31, "15 eV": 2.95, "20 eV": 5.84, "30 eV": 9.67, "50 eV": 12.6, "70 eV": 13.1, "100 eV": 12.6, "200 eV": 9.83, "500 eV": 5.69, "1000 eV": 3.43}, "its_peak": {"eV": 69, "Å²": 13.1}, "BEB_rate_coefficient_for_Maxwellian_electrons_m³_per_s": {"kT = 2 eV": 6.7e-16, "kT = 3 eV": 4.2e-15, "kT = 5 eV": 2.3e-14, "kT = 10 eV": 1e-13}, "agreement": "Its first level, at 7.69 eV, is 2% above ωB97M-V's vertical ionisation energy. Its peak is 13% above that on Hartree–Fock's levels, and its rate at kT = 3 eV is 26% above theirs."}, "in_ωB97M-V": {"dipole_moment_D": 2.19, "mean_polarisability_Å³": 11.6}, "atoms_in_ωB97X-D3(BJ)_Å": "Sn 0.000 0.000 0.000; N 0.845 1.424 -1.188; H 1.837 1.328 -1.363; H 0.371 1.517 -2.079; N -0.247 0.967 1.777; H 0.376 1.761 1.874; H -0.168 0.398 2.610; N -1.902 -0.131 -0.721; H -2.599 -0.073 0.013; H -2.109 -0.939 -1.294", "run_times": ["ωB97X-D3(BJ) relaxations of a neutral species, with its vibrations, and its single points in four functionals and with spin–orbit coupling, and its ions at that structure, its Hartree–Fock orbitals and its dipole in small fields, in PySCF (10 atoms): 709 s on 4 vCPUs (AMD EPYC).", "ωB97X-D3(BJ) single points of a neutral and its cation, with the neutral's Hartree–Fock orbitals and G0W0 levels, in PySCF (10 atoms): 57 s on 4 vCPUs (Intel Xeon)."]}